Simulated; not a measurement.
{"material": "P6/mmm TaB₂(10-11) on P6₃/mmc Hf₃Al₃C₅(0001)", "family": "joints between two conductors", "design": {"substrate": "Hf3Al3C5", "film": "TaB2", "fit": 1}, "method": "One abrupt interface between two stoichiometric slabs in vacuum, at 0 K, with the film strained to the substrate. Indices are on the axes of each space group's standard setting. Each crystal was relaxed beforehand in r²SCAN+rVV10 in VASP. The learned potential PET-MAD ranked its faces and endings, and with D3 chose the arrangement, and but for magnetic metals and some other magnets set the film's thinning and inner displacements and each slab's far face, which DFT holds as they are. r²SCAN+rVV10 in our DFT code (PAW, 480 eV, dipole correction) relaxed up to 6 Å on each side of the interface, and the same atoms of each slab alone, for up to three pairs of endings. The values are those of the pair with the highest work of separation less the cost of its two cuts, which is the potential's less what the bare slabs gain in DFT.", "check_against_measurements": {"summary": "The works were compared with published values for 30 pairs. The 6 pairs of solid elements, whose values rest on estimated surface energies, were 0.27 J/m² off (root mean square), but the 24 of a metal on a carbide, nitride or boride, mostly measured as liquid drops and then raised by 28% (the median by which the solid metals' calculated surface energies exceed their liquids' measured surface tensions), were 1.3 J/m² too high on average, and their differences hardly beat predicting none (1.15 against 1.26 J/m²). The work functions of 41 faces, nearly all of elements, were 0.31 eV off, and 0.11 eV too low on average. Works between other compounds, and the distance, are unchecked. About a fifth of the library was added after this comparison: most of its magnets, ordered alloys and semimetals, every crystal of over 24 atoms, and those with Pr, Nd or a noble gas.", "properties": {"work of separation": {"bar": "missed, with an error in a change of 1.18 J/m², against a bar of 0.45 and 1.44 for predicting no change", "least_change_taken_as_resolved": "1.45 J/m²"}, "contact potential": {"bar": "missed, with an error in a change of 0.41 eV, against a bar of 0.30 and 0.82 for predicting no change", "least_change_taken_as_resolved": "0.45 eV"}}}, "warnings": ["Nothing tests how far the two crystals would react in time, or whether this interface could be grown. Other faces, endings or oxygen contents can give very different values."], "caution": "Some of these results are doubtful; see the notes after them.", "substrate": {"formula": "Hf3Al3C5", "space_group": "P6_3/mmc", "lattice_lengths_A": [3.312, 3.312, 27.327], "face": "(0001)", "cells_in_the_ending": 1, "outer_planes_before_relaxing": "Al, C at 0.7 Å, Hf at 2.2 Å", "on_the_relaxed_bare_face": "each element's outermost atom lies at a depth of 0.0 Å for Al, 0.6 Å for C and 2.2 Å for Hf", "bare_work_function_eV": 3.24}, "film": {"formula": "TaB2", "space_group": "P6/mmm", "lattice_lengths_A": [3.082, 3.082, 3.31], "face": "(10-11)", "cells_in_the_ending": 1, "outer_planes_before_relaxing": "B, Ta at 0.3 Å, B at 0.7 Å, B at 2.1 Å", "on_the_relaxed_bare_face": "each element's outermost atom lies at a depth of 0.0 Å for B and 0.4 Å for Ta", "note": "The lattice lengths are the unstrained crystal's, and the bare levels the strained film's.", "bare_work_function_eV": 4.51}, "fit": "5 cells of TaB₂(10-11) on 7 of Hf₃Al₃C₅(0001), with [4-51-3] along [5-4-10], in 66.5 Å² and 167 atoms; the film is strained by +3.0% and −1.5% in the plane and +0.2% along its normal", "values": {"work_of_separation_J_per_m2": 2.95, "shortest_distance_across_A": 2.14, "contact_potential_eV": 1.26}, "standard_errors": {}, "definitions": {"work_of_separation_J_per_m2": "The energy to part the interface into two relaxed slabs, with the film still strained.", "shortest_distance_across_A": "The shortest distance between an atom of the substrate and one of the film.", "contact_potential_eV": "The film's work function less the substrate's, on the bare faces that join."}, "search": ["the learned potential PET-MAD, with D3's dispersion, relaxed 32 placings of 2 pairs of endings, and has a work of separation of 3.13 J/m² for this one", "Hf₃Al₃C₅ ends, before relaxing and in one cell of its face, in Al, C at 0.7 Å, Hf at 2.2 Å", "TaB₂ ends, before relaxing and in one cell of its face, in B, Ta at 0.3 Å, B at 0.7 Å, B at 2.1 Å"], "other_endings": ["in the same DFT with Hf₃Al₃C₅ ending in AlC, Al at 2.0 Å, C at 2.7 Å, which ranks 1.10 J/m² behind: contact potential +0.20 eV and work of separation 1.90 J/m², with a bare work function of 4.31 eV for Hf₃Al₃C₅ and B–C nearest across (its joined cell's furthest atom, of B, moved 0.41 Å)"], "bonding": "shortest distance across 2.14 Å (B–Al, the film's atom first); contacts within 1.17 times their covalent radii and 0.7 Å of both atoms' shortest: B–Al 6.0 per nm² at 2.14–2.35 Å, Ta–Al 9.0 per nm² at 2.73–3.31 Å", "structure": {"cell_A": [[-1.656, 8.606, 0.0], [-6.625, -5.737, 0.0], [0.0, 0.0, 38.4]], "symbols": "Al C Al C Hf C Hf C Hf C Al Al C Al C Hf C Hf C Hf C Al Al C Al C Hf C Hf C Hf C Al Al C Al C Hf C Hf C Hf C Al Al C Al C Hf C Hf C Hf C Al Al C Al C Hf C Hf C Hf C Al Al C Al C Hf C Hf C Hf C Al B Ta B B Ta B B Ta B B Ta B B Ta B B Ta B B Ta B B Ta B B Ta B B Ta B B Ta B B Ta B B Ta B B Ta B B Ta B B Ta B B Ta B B Ta B B Ta B B Ta B B Ta B B Ta B B Ta B B Ta B B Ta B B Ta B B Ta B B Ta B B Ta B B Ta B", "substrate_atoms": 77, "positions_from_the_learned_potential_A": [[-4.97, -2.87, 6.65], [-3.31, -1.92, 6.87], [-3.31, -1.91, 8.83], [-4.97, -2.87, 9.74], [-4.97, -0.96, 11.12], [-3.31, -1.91, 12.41], [-4.97, -2.87, 13.76], [-4.96, -0.97, 15.1], [-3.33, -1.9, 16.39], [-4.99, -2.88, 17.88], [-5.02, -0.94, 18.63], [-6.63, -0.0, 6.65], [-4.97, 0.95, 6.87], [-4.97, 0.96, 8.83], [-6.62, 0.0, 9.74], [-6.63, 1.91, 11.12], [-4.97, 0.96, 12.41], [-6.63, 0.0, 13.75], [-6.64, 1.92, 15.11], [-4.96, 0.96, 16.36], [-6.62, 0.03, 17.74], [-6.53, 1.88, 18.65], [-3.32, -0.0, 6.65], [-1.66, 0.95, 6.87], [-1.65, 0.96, 8.83], [-3.31, 0.0, 9.74], [-3.31, 1.91, 11.12], [-1.66, 0.96, 12.41], [-3.31, -0.0, 13.75], [-3.3, 1.92, 15.09], [-1.67, 0.96, 16.37], [-3.3, -0.0, 17.77], [-3.3, 1.9, 18.62], [-4.97, 2.87, 6.65], [-3.31, 3.82, 6.87], [-3.31, 3.83, 8.83], [-4.97, 2.87, 9.74], [-4.97, 4.78, 11.12], [-3.31, 3.82, 12.41], [-4.97, 2.87, 13.75], [-4.98, 4.78, 15.12], [-3.31, 3.82, 16.38], [-4.96, 2.88, 17.75], [-4.94, 4.74, 18.67], [-1.66, 8.6, 6.65], [-6.63, 3.82, 6.87], [-6.62, 3.83, 8.83], [-6.62, -5.74, 9.74], [-6.63, -3.83, 11.12], [-6.62, 3.82, 12.41], [-1.66, 8.6, 13.76], [-6.62, -3.83, 15.11], [-6.62, 3.82, 16.4], [-1.66, 8.57, 17.97], [-6.72, -3.84, 18.65], [-1.66, 2.87, 6.65], [-6.63, -1.92, 6.87], [-6.62, -1.91, 8.83], [-1.66, 2.87, 9.74], [-1.66, 4.78, 11.12], [-6.62, -1.91, 12.41], [-1.65, 2.87, 13.75], [-1.66, 4.79, 15.1], [-6.62, -1.92, 16.37], [-1.65, 2.88, 17.77], [-1.57, 4.76, 18.65], [-3.32, 5.73, 6.65], [-1.66, 6.69, 6.87], [-1.65, 6.69, 8.83], [-3.31, 5.74, 9.74], [-1.66, -0.96, 11.12], [-1.66, 6.69, 12.41], [-3.31, 5.74, 13.76], [-1.66, -0.96, 15.12], [-1.65, 6.68, 16.4], [-3.29, 5.72, 17.9], [-1.7, -0.97, 18.66], [-0.97, 4.98, 31.75], [-3.18, 4.14, 31.35], [-0.84, 3.33, 31.38], [-6.4, -2.78, 29.72], [-1.04, 5.01, 29.36], [-5.34, -1.54, 29.03], [-2.25, 3.82, 27.65], [-6.53, -2.73, 27.3], [-1.22, 5.07, 26.96], [-6.76, -1.05, 25.57], [-2.44, 3.88, 25.23], [-6.72, -2.66, 24.87], [-2.65, 5.57, 23.49], [-6.95, -0.98, 23.14], [-2.58, 3.93, 22.82], [-1.53, 3.56, 21.3], [-2.8, 5.61, 21.14], [-7.12, -0.92, 20.73], [-1.97, 2.11, 31.75], [-4.18, 1.27, 31.35], [-1.84, 0.46, 31.38], [-0.77, 0.09, 29.72], [-2.04, 2.14, 29.36], [-6.33, -4.41, 29.03], [-3.24, 0.95, 27.65], [-0.9, 0.14, 27.3], [-2.21, 2.2, 26.96], [-1.13, 1.82, 25.57], [-3.43, 1.01, 25.23], [-1.09, 0.2, 24.87], [-3.64, 2.69, 23.51], [-1.31, 1.89, 23.14], [-3.57, 1.06, 22.83], [-2.52, 0.7, 21.28], [-3.79, 2.74, 21.19], [-1.44, 1.95, 20.75], [-2.96, -0.76, 31.75], [-5.17, -1.6, 31.35], [-2.83, -2.41, 31.38], [-3.42, 5.83, 29.72], [-3.03, -0.73, 29.36], [-2.36, 7.07, 29.03], [-4.24, -1.92, 27.65], [-3.55, 5.87, 27.3], [-3.21, -0.67, 26.96], [-2.12, -1.05, 25.57], [-4.42, -1.86, 25.23], [-3.74, 5.94, 24.88], [-4.64, -0.18, 23.51], [-2.29, -0.98, 23.14], [-4.56, -1.8, 22.82], [-3.51, -2.16, 21.3], [-4.8, -0.12, 21.2], [-2.42, -0.93, 20.76], [-6.6, 2.11, 31.75], [-2.19, 7.01, 31.35], [-6.48, 0.46, 31.38], [-5.41, 0.09, 29.72], [-6.68, 2.14, 29.36], [-4.34, 1.33, 29.03], [-7.88, 0.95, 27.65], [-5.54, 0.14, 27.3], [-6.85, 2.2, 26.96], [-5.76, 1.82, 25.57], [-1.45, 6.75, 25.22], [-5.73, 0.2, 24.88], [-1.66, 8.44, 23.48], [-5.96, 1.88, 23.16], [-1.6, 6.81, 22.8], [-7.16, 0.69, 21.31], [-0.15, -0.1, 21.12], [-6.12, 1.94, 20.76], [-5.61, 4.98, 31.75], [-6.16, -4.46, 31.35], [-5.48, 3.33, 31.38], [-4.41, 2.96, 29.72], [-5.68, 5.01, 29.36], [-3.35, 4.2, 29.03], [-6.89, 3.82, 27.65], [-4.54, 3.0, 27.3], [-4.2, -3.54, 26.96], [-4.77, 4.69, 25.57], [-7.08, 3.88, 25.22], [-4.74, 3.07, 24.88], [-5.63, -3.04, 23.49], [-4.95, 4.76, 23.16], [-5.57, -4.67, 22.8], [-6.16, 3.57, 21.32], [-5.78, -2.97, 21.14], [-5.08, 4.79, 20.79]], "relaxed_positions_A": [[-4.97, -2.87, 6.65], [-3.31, -1.92, 6.87], [-3.31, -1.91, 8.83], [-4.97, -2.87, 9.74], [-4.97, -0.96, 11.12], [-3.31, -1.91, 12.41], [-4.97, -2.87, 13.75], [-4.96, -0.97, 15.1], [-3.32, -1.9, 16.39], [-5.0, -2.89, 17.89], [-5.0, -0.95, 18.64], [-6.63, -0.0, 6.65], [-4.97, 0.95, 6.87], [-4.97, 0.96, 8.83], [-6.62, 0.0, 9.74], [-6.63, 1.91, 11.12], [-4.97, 0.96, 12.41], [-6.63, 0.0, 13.74], [-6.63, 1.92, 15.11], [-4.96, 0.96, 16.35], [-6.62, 0.01, 17.76], [-6.55, 1.86, 18.66], [-3.32, -0.0, 6.65], [-1.66, 0.95, 6.87], [-1.65, 0.96, 8.83], [-3.31, 0.0, 9.74], [-3.31, 1.91, 11.12], [-1.66, 0.96, 12.41], [-3.31, -0.0, 13.74], [-3.3, 1.91, 15.1], [-1.67, 0.96, 16.36], [-3.31, -0.0, 17.77], [-3.29, 1.89, 18.64], [-4.97, 2.87, 6.65], [-3.31, 3.82, 6.87], [-3.31, 3.83, 8.83], [-4.97, 2.87, 9.74], [-4.97, 4.78, 11.12], [-3.31, 3.82, 12.41], [-4.97, 2.87, 13.75], [-4.97, 4.78, 15.12], [-3.31, 3.81, 16.37], [-4.96, 2.86, 17.77], [-4.95, 4.73, 18.67], [-1.66, 8.6, 6.65], [-6.63, 3.82, 6.87], [-6.62, 3.83, 8.83], [-6.62, -5.74, 9.74], [-6.63, -3.83, 11.12], [-6.62, 3.82, 12.41], [-1.65, 8.6, 13.76], [-6.62, -3.84, 15.11], [-6.61, 3.82, 16.4], [-1.66, 8.57, 17.99], [-6.72, -3.85, 18.65], [-1.66, 2.87, 6.65], [-6.63, -1.92, 6.87], [-6.62, -1.91, 8.83], [-1.66, 2.87, 9.74], [-1.66, 4.78, 11.12], [-6.62, -1.91, 12.41], [-1.66, 2.87, 13.74], [-1.65, 4.79, 15.1], [-6.62, -1.92, 16.35], [-1.65, 2.87, 17.77], [-1.57, 4.73, 18.65], [-3.32, 5.73, 6.65], [-1.66, 6.69, 6.87], [-1.65, 6.69, 8.83], [-3.31, 5.74, 9.74], [-1.66, -0.96, 11.12], [-1.66, 6.69, 12.41], [-3.31, 5.74, 13.76], [-1.65, -0.97, 15.12], [-1.64, 6.67, 16.39], [-3.28, 5.7, 17.91], [-1.71, -0.99, 18.66], [-1.01, 5.01, 31.77], [-3.22, 4.17, 31.37], [-0.88, 3.36, 31.4], [-6.44, -2.74, 29.74], [-1.08, 5.04, 29.38], [-5.37, -1.51, 29.05], [-2.28, 3.85, 27.67], [-6.56, -2.7, 27.32], [-1.25, 5.1, 26.98], [-6.79, -1.01, 25.59], [-2.46, 3.92, 25.25], [-6.75, -2.64, 24.89], [-2.66, 5.59, 23.5], [-6.96, -0.96, 23.16], [-2.59, 3.96, 22.83], [-1.51, 3.57, 21.31], [-2.79, 5.63, 21.16], [-7.09, -0.92, 20.72], [-2.0, 2.15, 31.77], [-4.21, 1.31, 31.37], [-1.87, 0.5, 31.4], [-0.81, 0.13, 29.74], [-2.07, 2.17, 29.38], [-6.37, -4.37, 29.05], [-3.28, 0.98, 27.67], [-0.93, 0.17, 27.32], [-2.25, 2.23, 26.98], [-1.16, 1.85, 25.59], [-3.45, 1.04, 25.26], [-1.12, 0.23, 24.89], [-3.65, 2.72, 23.51], [-1.3, 1.9, 23.16], [-3.57, 1.09, 22.85], [-2.5, 0.72, 21.27], [-3.76, 2.75, 21.21], [-1.43, 1.96, 20.75], [-2.99, -0.72, 31.77], [-5.21, -1.56, 31.37], [-2.87, -2.37, 31.4], [-3.46, 5.86, 29.74], [-3.07, -0.7, 29.38], [-2.39, 7.1, 29.05], [-4.27, -1.89, 27.67], [-3.58, 5.91, 27.32], [-3.24, -0.64, 26.98], [-2.15, -1.01, 25.59], [-4.45, -1.83, 25.25], [-3.77, 5.97, 24.89], [-4.65, -0.15, 23.51], [-2.29, -0.96, 23.16], [-4.57, -1.78, 22.84], [-3.49, -2.15, 21.29], [-4.77, -0.1, 21.22], [-2.41, -0.91, 20.78], [-6.64, 2.15, 31.77], [-2.23, 7.04, 31.37], [-6.51, 0.5, 31.4], [-5.44, 0.13, 29.74], [-6.71, 2.17, 29.38], [-4.38, 1.36, 29.05], [-7.91, 0.98, 27.67], [-5.57, 0.17, 27.32], [-6.88, 2.23, 26.98], [-5.8, 1.85, 25.59], [-1.46, 6.78, 25.25], [-5.76, 0.23, 24.9], [-1.66, 8.46, 23.49], [-5.96, 1.91, 23.16], [-1.61, 6.83, 22.81], [-7.13, 0.7, 21.31], [-0.14, -0.08, 21.12], [-6.08, 1.94, 20.77], [-5.64, 5.01, 31.77], [-6.2, -4.43, 31.37], [-5.52, 3.36, 31.4], [-4.45, 2.99, 29.74], [-5.72, 5.04, 29.38], [-3.39, 4.23, 29.05], [-6.92, 3.85, 27.67], [-4.58, 3.04, 27.32], [-4.23, -3.51, 26.98], [-4.8, 4.72, 25.59], [-7.09, 3.91, 25.24], [-4.77, 3.1, 24.9], [-5.64, -3.02, 23.5], [-4.96, 4.78, 23.17], [-5.58, -4.65, 22.81], [-6.13, 3.58, 21.31], [-5.76, -2.94, 21.17], [-5.06, 4.81, 20.81]], "largest_force_eV_per_A": 0.018}, "notes_on_the_results": {"warnings": ["Hf₃Al₃C₅ has few states at its Fermi level, which its faces, strain or doping can therefore move, and it's calculated without spin–orbit coupling."]}, "run_times": ["structure search with the learned potential PET-MAD and D3 (167 atoms): 158 s on 16 vCPUs (Intel Xeon).", "r²SCAN+rVV10 relaxation of a slab in our DFT code, 5 runs (77 to 167 atoms): 36 to 268 s each on 16 vCPUs (AMD EPYC, Intel Xeon).", "r²SCAN+rVV10 single point of a slab in our DFT code, 2 runs (167 atoms): 444 to 445 s each on 60 vCPUs (AMD EPYC).", "r²SCAN+rVV10 single point of a slab in our DFT code, 3 runs (77 to 90 atoms): 395 to 623 s each on 16 vCPUs (Intel Xeon)."]}